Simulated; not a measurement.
{"formula": "Zn2Sb", "space_group": "C2/m", "property": "orbital make-up of the electronic states", "method": {"name": "r²SCAN, with Löwdin's projections of the states", "program": "our DFT code", "known_error": "In our tests on 61 crystals, our DFT code and VASP agreed within 0.05 eV on a centre and 1 point on a share nine times in ten, but another choice of orbitals often changes a share by 10 to 60% of itself, and typically moves a centre by 0.1 eV, or by 0.3 for an early metal's d and 0.7 for a metal's p."}, "notes": ["Our DFT code projects the states on free atoms' orbitals, made orthogonal by Löwdin's method, and our own script averages over energy, so counts and shares are approximate.", "A shell's centre is the mean energy of the middle 80% of its filled states, over all its element's atoms, and its marks are the means around their 10% and 90% points. Its count includes its share of the bonds, so a formally empty shell has one too.", "In our tests against measurement (in arXiv:1505.05245 and arXiv:2007.11150), r²SCAN put the d states of Zn and Cd 1.6 to 3.2 eV too high.", "Energies are from the Fermi level, and states are counted down to −17 eV. A shell may have gaps between its marks, so its centre is a mean and needn't be a level. Weight in a distant band can pull a mark far out, and the centre too.", "Densities of states are of both spins, and are converged to about 5%, except beside narrow peaks and in dips. Those at the Fermi level are averaged over about 0.1 eV, so beside a steep edge they take in its tail.", "The rest of the states lies in shells that aren't named, such as most elements' outer s, or in no orbital, as between the atoms. Most metals' empty p shells aren't projected on, so their neighbours' counts and shares take in part of that weight.", "These states are calculated without spin–orbit coupling, which would split Sb 5p."], "values": {"filled_shells": {"Zn 3d": {"electrons_per_atom": 10.0, "centre_eV": -7.65, "lower_mark_eV": -8.1, "upper_mark_eV": -7.2}, "Sb 5s": {"electrons_per_atom": 1.9, "centre_eV": -9.27, "lower_mark_eV": -11.4, "upper_mark_eV": -4.1}, "Sb 5p": {"electrons_per_atom": 4.0, "centre_eV": -3.08, "lower_mark_eV": -7.1, "upper_mark_eV": -0.6}}, "states_at_the_fermi_level_per_eV_per_atom": 0.32, "mean_states_per_eV_per_atom_in_ranges_from_the_fermi_level": {"−1.5 to 0 eV": 0.38, "−0.3 to 0 eV": 0.36, "0 to 0.3 eV": 0.3, "0 to 1.5 eV": 0.3}, "shares_at_the_fermi_level_percent": {"Sb 5p": 57, "Sb 5s": 2, "Zn 3d": 2, "the rest": 38}, "states_at_the_fermi_level_per_eV_per_atom_of_its_element": {"Zn 3d": 0.009, "Sb 5s": 0.023, "Sb 5p": 0.56}}, "structure": {"cell": {"a": 12.971, "b": 3.468, "c": 5.861, "beta": 115.07}, "sites": [["Zn", "4i", 0.0821, 0, 0.2361], ["Zn", "4i", 0.2433, 0, 0.6702], ["Sb", "4i", 0.3968, 0, 0.1684]], "relaxed_in": "r²SCAN", "starting_structure": "a calculated one from the Alexandria database"}, "ground_state": {"method": "r²SCAN", "program": "our DFT code", "energy_above_hull_meV_per_atom": 157, "magnetic_order": "none"}, "notes_on_the_results": {"notes": ["Within 1.5 eV of the Fermi level the density of states, per eV and atom and averaged over about 0.1 eV, is highest (0.46) at −1.25 eV. Within 1.5 eV of the Fermi level it is lowest (0.24) at +0.60 eV."]}, "run_times": {"this_property": ["Our DFT code, r²SCAN single point with density of states (6 atoms, 847 k-points, 5,200-point k-mesh for the density of states): 24 s on 16 vCPUs (AMD EPYC)."]}}